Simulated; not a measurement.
{"formula": "AuIn5Se8", "space_group": "P-42m", "property": "infrared spectrum", "method": {"name": "r²SCAN+rVV10, from the harmonic vibrations at Γ and the Born charges, with the response to a field in r²SCAN", "program": "dft", "known_error": "In our tests of r²SCAN on 200 measured infrared and Raman lines of 41 crystals, half of the frequencies were within 1.6% and nine in ten within 7%, soft ones worst, but no intensity was compared with a measurement."}, "notes": ["By symmetry, the optical modes are 5A1 + 3B1, seen in Raman spectra alone; 6B2 + 11E, seen in both Raman and infrared spectra; and 3A2, seen in neither.", "Only a few kinds of bond are examined in naming a mode's motion, so it may also stretch others.", "The lines are at their harmonic, transverse frequencies, and a negative one is imaginary. Stability away from Γ wasn't calculated. Intensities are areas, averaged over directions and for a mole of the formula as it's written. A relative one has the largest as 100, and is null where symmetry forbids the line. Brackets give the direction of the field that is absorbed. Only the main shares of the kinetic energy are given.", "The values leave out spin–orbit coupling."], "caution": "Some of these results are doubtful; see the notes after them.", "values": {"infrared_active_lines": 17, "strongest_line_cm-1": null, "as_calculated_for_the_unstable_structure": {"strongest_line_cm-1": 170, "its_intensity_km_per_mol": 434, "total_intensity_km_per_mol": 2451, "highest_polar_longitudinal_frequency_cm-1": 234, "lines": [{"frequency_cm-1": -22, "symmetry": "B2 (∥ c)", "relative_intensity": 4, "raman_active": true, "kinetic_energy": "Au 78%, Se 17%"}, {"frequency_cm-1": 17, "symmetry": "E (⊥ c)", "relative_intensity": 0, "raman_active": true, "kinetic_energy": "Au 64%, Se 22%"}, {"frequency_cm-1": 41, "symmetry": "E (⊥ c)", "relative_intensity": 2, "raman_active": true, "kinetic_energy": "In 66%, Se 34%"}, {"frequency_cm-1": 51, "symmetry": "A2", "relative_intensity": null, "raman_active": false, "kinetic_energy": "In 66%, Se 34%"}, {"frequency_cm-1": 57, "symmetry": "E (⊥ c)", "relative_intensity": 2, "raman_active": true, "kinetic_energy": "In 63%, Se 37%"}, {"frequency_cm-1": 62, "symmetry": "B1", "relative_intensity": null, "raman_active": true, "kinetic_energy": "In 71%, Se 29%"}, {"frequency_cm-1": 65, "symmetry": "A1", "relative_intensity": null, "raman_active": true, "kinetic_energy": "Se 55%, In 45%"}, {"frequency_cm-1": 78, "symmetry": "E (⊥ c)", "relative_intensity": 7, "raman_active": true, "kinetic_energy": "In 51%, Se 49%"}, {"frequency_cm-1": 80, "symmetry": "E (⊥ c)", "relative_intensity": 2, "raman_active": true, "kinetic_energy": "Se 60%, In 38%"}, {"frequency_cm-1": 87, "symmetry": "B2 (∥ c)", "relative_intensity": 10, "raman_active": true, "kinetic_energy": "In 56%, Se 44%"}, {"frequency_cm-1": 122, "symmetry": "E (⊥ c)", "relative_intensity": 47, "raman_active": true, "kinetic_energy": "Se 67%, Au 20%", "motion": "stretches Au–Se"}, {"frequency_cm-1": 134, "symmetry": "B2 (∥ c)", "relative_intensity": 2, "raman_active": true, "kinetic_energy": "Se 89%"}, {"frequency_cm-1": 135, "symmetry": "A1", "relative_intensity": null, "raman_active": true, "kinetic_energy": "Se 100%"}, {"frequency_cm-1": 150, "symmetry": "B2 (∥ c)", "relative_intensity": 0, "raman_active": true, "kinetic_energy": "Se 95%"}, {"frequency_cm-1": 159, "symmetry": "A1", "relative_intensity": null, "raman_active": true, "kinetic_energy": "Se 97%"}, {"frequency_cm-1": 170, "symmetry": "E (⊥ c)", "relative_intensity": 100, "raman_active": true, "kinetic_energy": "Se 67%, In 33%", "motion": "stretches In–Se"}, {"frequency_cm-1": 171, "symmetry": "A2", "relative_intensity": null, "raman_active": false, "kinetic_energy": "Se 93%", "motion": "stretches In–Se"}, {"frequency_cm-1": 179, "symmetry": "E (⊥ c)", "relative_intensity": 18, "raman_active": true, "kinetic_energy": "Se 55%, In 45%", "motion": "stretches In–Se"}, {"frequency_cm-1": 183, "symmetry": "A1", "relative_intensity": null, "raman_active": true, "kinetic_energy": "Se 100%", "motion": "stretches In–Se"}, {"frequency_cm-1": 183, "symmetry": "B1", "relative_intensity": null, "raman_active": true, "kinetic_energy": "Se 96%", "motion": "stretches In–Se"}, {"frequency_cm-1": 196, "symmetry": "B2 (∥ c)", "relative_intensity": 76, "raman_active": true, "kinetic_energy": "Se 70%, In 30%", "motion": "stretches In–Se"}, {"frequency_cm-1": 204, "symmetry": "E (⊥ c)", "relative_intensity": 66, "raman_active": true, "kinetic_energy": "Se 54%, In 46%", "motion": "stretches In–Se"}, {"frequency_cm-1": 210, "symmetry": "E (⊥ c)", "relative_intensity": 66, "raman_active": true, "kinetic_energy": "In 51%, Se 48%", "motion": "stretches In–Se"}, {"frequency_cm-1": 210, "symmetry": "B2 (∥ c)", "relative_intensity": 85, "raman_active": true, "kinetic_energy": "In 61%, Se 39%", "motion": "stretches In–Se"}, {"frequency_cm-1": 219, "symmetry": "A2", "relative_intensity": null, "raman_active": false, "kinetic_energy": "Se 73%, In 27%", "motion": "stretches In–Se"}, {"frequency_cm-1": 220, "symmetry": "E (⊥ c)", "relative_intensity": 79, "raman_active": true, "kinetic_energy": "Se 62%, In 38%", "motion": "stretches In–Se"}, {"frequency_cm-1": 226, "symmetry": "B1", "relative_intensity": null, "raman_active": true, "kinetic_energy": "Se 75%, In 25%", "motion": "stretches In–Se"}, {"frequency_cm-1": 233, "symmetry": "A1", "relative_intensity": null, "raman_active": true, "kinetic_energy": "In 51%, Se 49%", "motion": "stretches In–Se"}]}}, "structure": {"cell": {"a": 5.794, "c": 11.662}, "sites": [["Au", "1a", 0, 0, 0], ["In", "1b", 0.5, 0.5, 0.5], ["In", "4m", 0, 0.5, 0.2433], ["Se", "4n", 0.2245, 0.2245, 0.3875], ["Se", "4n", 0.2757, 0.2757, 0.8876]], "relaxed_in": "r²SCAN+rVV10", "starting_structure": "a calculated one, made by putting other elements into a structure from the Materials Project or the Crystallography Open Database and relaxing it with the learned potential PET-OMat"}, "ground_state": {"method": "r²SCAN+rVV10", "program": "dft", "energy_above_hull_meV_per_atom": 26, "magnetic_order": "none"}, "notes_on_the_results": {"notes": ["The second strongest line, at 210 cm⁻¹, is 85% as strong as the strongest, so a small error could make them change places. No line or strength counts as a value, since the structure is unstable.", "The Born charges, as means over directions and each element's atoms, are 1.49 for Au, 2.88 for In and −1.99 for Se. A line's dipole needn't follow from the mean Born charges, since their principal values run from −2.71 to −1.00 for Se.", "An imaginary frequency means that in r²SCAN+rVV10 the crystal would distort along that vibration. Moving the atoms along the vibration at 22i cm⁻¹ would lower the space group to Cmm2.", "The remaining notes are on the crystal's structure and ground state.", "In r²SCAN+rVV10, a gap as narrow as this crystal's is often half the real one, or less."]}, "run_times": {"this_property": ["r²SCAN+rVV10 finite-difference Γ-point phonons with their ground state (14 atoms, 100 k-points): 3.8 min on 16 vCPUs (Intel Xeon).", "r²SCAN+rVV10 finite-difference Γ-point phonons with their ground state (14 atoms, 384 k-points): 25 s on one H100 GPU.", "r²SCAN DFPT permittivity and Born charges with their ground state (14 atoms, 100 k-points, further k-points of its own for the field's response): 87 s on 16 vCPUs (AMD EPYC).", "Together these used 84 vCPU-minutes and 25 s of an H100."]}}